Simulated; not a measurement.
{"series": "Ru in place of an atom near conductors' faces", "what_changes": "the face and the site", "about": "These values are gathered from the members' own records, and the series may have further members that aren't given here. A pair of members is compared in the methods that have both. The methods disagree on it if two put it in opposite orders, each by more than any stated margin, and it's otherwise too close to tell if one is within that margin. Signs are counted likewise. A percentage is null where the mean size is within the margin. Agreement between methods doesn't show that they're right.", "quantities": [{"quantity": "the formation energy at the inner site, in eV", "methods_and_checks": ["Plane-wave PAW DFT in VASP 6.6.1, with its usual datasets at 450 eV. rev-vdW-DF2 made the structures, from the proposals of the learned potential PET-MAD. RPBE, BEEF-vdW and r²SCAN+rVV10 are single points on those, with all lengths scaled to each one's own lattice. The face is an ideal one, in a small cell with no other defect, and energies are electronic unless they say otherwise. The outer site is that element's outermost, and the inner one the deepest that was calculated on the same sublattice, each with its depth under the face's outermost atoms. B, C, N, O, P, S, the halogens, Ga, As, In and Sb are counted from their hydrides less H2, H from H2, Mn from its free atom, and the rest from their solids. Our check against measurements, mostly quoted ones, had only lone atoms in pure metals, with no halogen and only two on a lattice site. It added the interstitials' zero-point energies. For the deepest H's energy against the enthalpy of solution in the bulk, in 14 cases (H), rev-vdW-DF2 was off by a mean 0.11 eV (24% of their mean size), and by 21% in the changes between them, which met our mark. The first figure is 42% in RPBE, 52% in BEEF-vdW and 23% in r²SCAN+rVV10. For the face's state against the deepest, beside the enthalpy of segregation, in 15 cases (C, S, Si and H), rev-vdW-DF2 was off by a mean 0.29 eV (23% of their mean size), and by 56% in the changes between them, which missed our mark. The first figure is 25% in RPBE, 25% in BEEF-vdW and 30% in r²SCAN+rVV10. Those on a lattice site were off by 0.70 eV (50%) and 0.75 eV (79%), against measurements that we had marked beforehand as weak."], "members": [{"member": "Al at 0.0 and 4.1 Å in CoAl(110)", "note": "The state at 0.0 Å is 0.04 eV lower with spin in rev-vdW-DF2, with a moment of 3.1 μB. Every method's energy includes that gain, and the structure wasn't relaxed with it. The state at 2.1 Å is 0.14 eV lower with spin in rev-vdW-DF2, with a moment of 5.5 μB. Every method's energy includes that gain, and the structure wasn't relaxed with it. The state at 4.1 Å is 0.11 eV lower with spin in rev-vdW-DF2, with a moment of 6.1 μB. Every method's energy includes that gain, and the structure wasn't relaxed with it.", "rev-vdW-DF2": 2.63, "RPBE": 2.51, "BEEF-vdW": 2.63, "r²SCAN+rVV10": 3.08}, {"member": "Al at 0.0 and 4.2 Å in NiAl(110)", "rev-vdW-DF2": 2.05, "RPBE": 1.96, "BEEF-vdW": 1.99, "r²SCAN+rVV10": 2.27}, {"member": "Al at 0.0 and 4.2 Å in RuAl(110)", "note": "The state at 2.1 Å is 0.05 eV lower with spin in rev-vdW-DF2, with a moment of 1.9 μB. Every method's energy includes that gain, and the structure wasn't relaxed with it. The state at 4.2 Å is 0.10 eV lower with spin in rev-vdW-DF2, with a moment of 2.1 μB. Every method's energy includes that gain, and the structure wasn't relaxed with it.", "rev-vdW-DF2": 2.17, "RPBE": 2.11, "BEEF-vdW": 2.2, "r²SCAN+rVV10": 2.34}, {"member": "Al at 0.0 and 4.4 Å in IrAl(110)", "rev-vdW-DF2": 4.08, "RPBE": 3.96, "BEEF-vdW": 3.97, "r²SCAN+rVV10": 4.42}, {"member": "Al at 0.0 and 4.7 Å in θ-CuAl₂(001)", "note": "At 0.0 Å the guest lies 0.9 Å off the site, beside or over the vacancy, rather than in it. The state at 0.0 Å may be a magnet, as its test with spin gave no usable energy.", "rev-vdW-DF2": -0.09}, {"member": "Al at 0.0 and 4.9 Å in Al₃Sc(111)", "note": "At 0.0 Å the guest lies 2.0 Å off the site, beside or over the vacancy, rather than in it.", "rev-vdW-DF2": -0.08}, {"member": "Al at 0.0 and 5.3 Å in Al₃Ta(110)", "r²SCAN+rVV10": 0.9}, {"member": "Al at 0.0 and 5.4 Å in Al₃Ti(110)", "BEEF-vdW": 0.3}, {"member": "Al at 0.0 and 5.5 Å in γ-TiAl(110)", "RPBE": -0.2}, {"member": "Al at 0.0 and 5.7 Å in NiAl(100)", "note": "The clean slab may be a magnet, as its test with spin gave no usable energy.", "rev-vdW-DF2": 2.08, "RPBE": 1.99, "BEEF-vdW": 2.04, "r²SCAN+rVV10": 2.29}, {"member": "Al at 0.0 and 5.8 Å in RuAl(100)", "note": "The state at 0.0 Å is 0.03 eV lower with spin in rev-vdW-DF2, with a moment of 1.8 μB. Every method's energy includes that gain, and the structure wasn't relaxed with it. The state at 2.8 Å is 0.10 eV lower with spin in rev-vdW-DF2, with a moment of 2.1 μB. Every method's energy includes that gain, and the structure wasn't relaxed with it. The state at 5.8 Å is 0.11 eV lower with spin in rev-vdW-DF2, with a moment of 2.0 μB. Every method's energy includes that gain, and the structure wasn't relaxed with it.", "rev-vdW-DF2": 2.28, "RPBE": 2.2, "BEEF-vdW": 2.29, "r²SCAN+rVV10": 2.41}, {"member": "Co at 0.0 and 3.8 Å in CoSi₂(110)", "note": "The state at 1.9 Å isn't the lowest that was found. A structure with the guest over 2.4 Å from the site lies 0.19 eV lower, in rev-vdW-DF2 on the structures' mesh, and such structures weren't sought for themselves."}, {"member": "Co at 0.0 and 4.0 Å in Co(0001)", "BEEF-vdW": 0.7}, {"member": "Co at 0.1 and 4.3 Å in CoSi(100)", "note": "The clean slab may be a magnet, as its test with spin gave no usable energy."}, {"member": "Co at 0.2 and 4.1 Å in CoAl(110)", "note": "The state at 0.2 Å may be a magnet, as its test with spin gave no usable energy.", "rev-vdW-DF2": -0.07}, {"member": "Co at 0.7 and 3.8 Å in CoSi₂(111)", "note": "The state at 3.8 Å has a whole plane of the film shifted sideways by 0.3 Å, so its energy may depend on the slab's size."}, {"member": "Cu at 0.0 and 3.7 Å in Cu(110)", "RPBE": 0.9}, {"member": "Cu at 0.0 and 4.1 Å in Cu(111)", "BEEF-vdW": 0.9, "r²SCAN+rVV10": 1.0}, {"member": "Cu at 0.0 and 5.4 Å in Cu(100)"}, {"member": "Cu at 1.0 and 3.5 Å in θ-CuAl₂(001)"}, {"member": "Ir at 0.0 and 3.8 Å in Ir(100)", "BEEF-vdW": -0.1}, {"member": "Ir at 0.0 and 4.4 Å in Ir(111)"}, {"member": "Ir at 0.0 and 4.6 Å in Ir(211)"}, {"member": "Ir at 0.3 and 4.4 Å in IrAl(110)"}, {"member": "Ir at 0.6 and 3.5 Å in IrSi(011)"}, {"member": "Mo at 0.0 and 4.0 Å in Mo(321)", "BEEF-vdW": 0.5}, {"member": "Mo at 0.0 and 4.4 Å in Mo(110)"}, {"member": "Mo at 0.0 and 4.6 Å in Mo(100)", "rev-vdW-DF2": 0.4}, {"member": "Mo at 0.0 and 5.2 Å in Mo(111)"}, {"member": "Mo at 0.1 and 4.6 Å in tetragonal MoSi₂(110)"}, {"member": "Mo at 0.6 and 4.1 Å in Mo₃Si(110)"}, {"member": "Mo at 1.1 and 5.0 Å in tetragonal MoSi₂(112)", "rev-vdW-DF2": 0.07, "RPBE": 0.04, "BEEF-vdW": 0.04, "r²SCAN+rVV10": 0.08}, {"member": "Mo at 1.2 and 4.6 Å in hexagonal MoSi₂(10-11)", "rev-vdW-DF2": 0.2}, {"member": "N at 0.0 and 4.3 Å in TiN(100)", "note": "At 0.0 Å the guest lies 1.0 Å off the site, beside or over the vacancy, rather than in it.", "rev-vdW-DF2": 7.59, "RPBE": 6.7, "BEEF-vdW": 7.15, "r²SCAN+rVV10": 7.73}, {"member": "N at 0.0 and 4.8 Å in ε-TaN(10-11)", "note": "At 4.8 Å the guest lies 0.8 Å off the site, beside or over the vacancy, rather than in it. The state at 2.4 Å isn't the lowest that was found. A structure with one of the film's atoms moved by over 1.5 Å lies 2.20 eV lower, in rev-vdW-DF2 on the structures' mesh, and such structures weren't sought for themselves.", "rev-vdW-DF2": 6.95, "RPBE": 6.08, "BEEF-vdW": 6.56, "r²SCAN+rVV10": 7.17}, {"member": "Nb at 0.0 and 4.6 Å in Nb(110)", "rev-vdW-DF2": -1.07, "RPBE": -1.06, "BEEF-vdW": -1.07, "r²SCAN+rVV10": -1.21}, {"member": "Nb at 0.7 and 4.1 Å in NbSi₂(10-12)"}, {"member": "Ni at 0.0 and 4.0 Å in Ni(111)"}, {"member": "Ni at 0.0 and 4.4 Å in δ-Ni₂Si(100)", "note": "The clean slab may be a magnet, as its test with spin gave no usable energy."}, {"member": "Ni at 0.0 and 5.2 Å in Ni(100)"}, {"member": "Ni at 0.1 and 5.0 Å in NiSi(010)", "RPBE": 0.0, "BEEF-vdW": 0.03, "r²SCAN+rVV10": 0.06}, {"member": "Ni at 0.2 and 4.2 Å in NiAl(110)", "rev-vdW-DF2": 0.02, "RPBE": -0.06, "BEEF-vdW": -0.05}, {"member": "Ni at 0.3 and 4.0 Å in NiSi(111)", "RPBE": 0.0, "BEEF-vdW": 0.02, "r²SCAN+rVV10": 0.04}, {"member": "Ni at 0.7 and 3.8 Å in NiSi₂(111)"}, {"member": "Ni at 1.4 and 4.3 Å in NiAl(100)", "note": "The clean slab may be a magnet, as its test with spin gave no usable energy.", "rev-vdW-DF2": 0.03, "RPBE": -0.04, "BEEF-vdW": -0.03, "r²SCAN+rVV10": -0.06}, {"member": "Pd at 0.0 and 3.9 Å in Pd(100)", "note": "The state at 0.0 Å is 0.04 eV lower with spin in rev-vdW-DF2, with a moment of 3.3 μB. Every method's energy includes that gain, and the structure wasn't relaxed with it."}, {"member": "Pd at 0.0 and 4.5 Å in Pd(111)", "note": "The state at 0.0 Å is 0.09 eV lower with spin in rev-vdW-DF2, with a moment of 6.4 μB. Every method's energy includes that gain, and the structure wasn't relaxed with it. The state at 2.3 Å is 0.03 eV lower with spin in rev-vdW-DF2, with a moment of 6.1 μB. Every method's energy includes that gain, and the structure wasn't relaxed with it.", "rev-vdW-DF2": 0.5, "BEEF-vdW": 0.6}, {"member": "Pt at 0.0 and 4.6 Å in Pt(111)", "rev-vdW-DF2": 0.0, "RPBE": 0.01, "BEEF-vdW": 0.05, "r²SCAN+rVV10": 0.0}, {"member": "Pt at 1.0 and 4.0 Å in PtSi(011)"}, {"member": "Rh at 0.0 and 3.7 Å in Rh(100)", "rev-vdW-DF2": 0.06, "RPBE": 0.07, "BEEF-vdW": 0.07, "r²SCAN+rVV10": 0.07}, {"member": "Rh at 0.0 and 4.3 Å in Rh(111)", "rev-vdW-DF2": 0.02, "RPBE": 0.03, "BEEF-vdW": 0.03, "r²SCAN+rVV10": 0.03}, {"member": "Rh at 0.0 and 4.5 Å in Rh(211)", "rev-vdW-DF2": 0.04, "RPBE": 0.05, "BEEF-vdW": 0.06, "r²SCAN+rVV10": 0.06}, {"member": "Rh at 0.0 and 5.2 Å in Rh(110)", "rev-vdW-DF2": 0.02, "RPBE": 0.03, "BEEF-vdW": 0.04, "r²SCAN+rVV10": 0.04}, {"member": "Rh at 0.5 and 3.3 Å in MnP-type RhSi(011)", "r²SCAN+rVV10": 0.6}, {"member": "Sc at 0.0 and 4.8 Å in ScSi(010)", "note": "The state at 4.8 Å may be a magnet, as its test with spin gave no usable energy.", "rev-vdW-DF2": 1.77, "RPBE": 1.66, "BEEF-vdW": 1.56, "r²SCAN+rVV10": 1.95}, {"member": "Sc at 0.2 and 4.9 Å in Al₃Sc(111)", "rev-vdW-DF2": 1.62, "RPBE": 1.38, "BEEF-vdW": 1.41, "r²SCAN+rVV10": 1.65}, {"member": "Si at 0.0 and 3.2 Å in Mo₃Si(110)", "rev-vdW-DF2": 1.69, "RPBE": 1.69, "BEEF-vdW": 1.76, "r²SCAN+rVV10": 1.91}, {"member": "Si at 0.0 and 3.8 Å in CoSi₂(110)", "note": "The state at 0.0 Å isn't the lowest that was found. A structure with one of the film's atoms moved by over 1.5 Å lies 0.89 eV lower, in rev-vdW-DF2 on the structures' mesh, and such structures weren't sought for themselves."}, {"member": "Si at 0.0 and 4.1 Å in NbSi₂(10-12)", "note": "At 0.0 Å the guest lies 1.2 Å off the site, beside or over the vacancy, rather than in it.", "rev-vdW-DF2": 1.87, "RPBE": 1.78, "BEEF-vdW": 1.83, "r²SCAN+rVV10": 1.96}, {"member": "Si at 0.0 and 4.2 Å in CsCl-type RuSi(110)", "rev-vdW-DF2": 2.91, "RPBE": 2.86, "BEEF-vdW": 2.83, "r²SCAN+rVV10": 3.09}, {"member": "Si at 0.0 and 4.2 Å in MnP-type RhSi(011)", "rev-vdW-DF2": 3.96, "RPBE": 3.82, "BEEF-vdW": 3.81, "r²SCAN+rVV10": 4.17}, {"member": "Si at 0.0 and 4.2 Å in TaSi₂(10-12)", "note": "At 0.0 Å the guest lies 1.1 Å off the site, beside or over the vacancy, rather than in it.", "rev-vdW-DF2": 1.66, "RPBE": 1.56, "BEEF-vdW": 1.63, "r²SCAN+rVV10": 1.76}, {"member": "Si at 0.0 and 4.4 Å in C54-TiSi₂(111)", "note": "The state at 0.6 Å isn't the lowest that was found. A structure with one of the film's atoms moved by over 1.5 Å lies 0.78 eV lower, in rev-vdW-DF2 on the structures' mesh, and such structures weren't sought for themselves.", "rev-vdW-DF2": 1.1, "RPBE": 0.95, "r²SCAN+rVV10": 1.05}, {"member": "Si at 0.0 and 4.4 Å in CoSi(100)", "note": "The clean slab may be a magnet, as its test with spin gave no usable energy.", "rev-vdW-DF2": 2.69, "RPBE": 2.62, "BEEF-vdW": 2.68, "r²SCAN+rVV10": 2.99}, {"member": "Si at 0.0 and 4.4 Å in tetragonal MoSi₂(112)", "note": "At 0.0 Å the guest lies 1.2 Å off the site, beside or over the vacancy, rather than in it. At 4.4 Å the guest lies 1.1 Å off the site, beside or over the vacancy, rather than in it. The state at 0.5 Å isn't the lowest that was found. A structure with one of the film's atoms moved by over 1.5 Å lies 0.55 eV lower, in rev-vdW-DF2 on the structures' mesh, and such structures weren't sought for themselves.", "rev-vdW-DF2": 2.53, "RPBE": 2.42, "BEEF-vdW": 2.52, "r²SCAN+rVV10": 2.71}, {"member": "Si at 0.0 and 4.4 Å in tetragonal WSi₂(112)", "note": "At 0.0 Å the guest lies 1.0 Å off the site, beside or over the vacancy, rather than in it. At 4.4 Å the guest lies 1.1 Å off the site, beside or over the vacancy, rather than in it.", "rev-vdW-DF2": 2.4, "RPBE": 2.29, "BEEF-vdW": 2.39, "r²SCAN+rVV10": 2.58}, {"member": "Si at 0.0 and 4.5 Å in IrSi(011)", "note": "The state at 1.5 Å has a whole plane of the film shifted sideways by 0.3 Å, so its energy may depend on the slab's size. The state at 2.7 Å has a whole plane of the film shifted sideways by 0.3 Å, so its energy may depend on the slab's size. The state at 4.5 Å has a whole plane of the film shifted sideways by 0.4 Å, so its energy may depend on the slab's size.", "rev-vdW-DF2": 3.11, "RPBE": 3.02, "BEEF-vdW": 3.16, "r²SCAN+rVV10": 3.3}, {"member": "Si at 0.0 and 4.5 Å in hexagonal MoSi₂(10-11)", "note": "The state at 0.0 Å isn't the lowest that was found. A structure with one of the film's atoms moved by over 1.5 Å lies 0.15 eV lower, in rev-vdW-DF2 on the structures' mesh, and such structures weren't sought for themselves.", "rev-vdW-DF2": 2.1, "RPBE": 2.05, "BEEF-vdW": 2.11, "r²SCAN+rVV10": 2.29}, {"member": "Si at 0.0 and 4.5 Å in tetragonal MoSi₂(110)", "rev-vdW-DF2": 3.12, "RPBE": 3.07, "BEEF-vdW": 3.13, "r²SCAN+rVV10": 3.46}, {"member": "Si at 0.0 and 4.6 Å in C54-TiSi₂(131)", "note": "The state at 0.5 Å has one of the film's atoms 1.5 Å off its site, so its energy includes that rearrangement.", "rev-vdW-DF2": 1.41, "RPBE": 1.31, "BEEF-vdW": 1.38, "r²SCAN+rVV10": 1.44}, {"member": "Si at 0.0 and 4.6 Å in NiSi₂(111)", "note": "At 0.0 Å the guest lies 2.3 Å off the site, beside or over the vacancy, rather than in it. At 4.6 Å the guest lies 2.3 Å off the site, beside or over the vacancy, rather than in it.", "RPBE": 0.05, "BEEF-vdW": -0.04}, {"member": "Si at 0.0 and 4.9 Å in NiSi(111)", "note": "At 0.0 Å the guest lies 0.8 Å off the site, beside or over the vacancy, rather than in it. The state at 0.0 Å has a whole plane of the film shifted sideways by 0.4 Å, so its energy may depend on the slab's size. The state at 0.0 Å isn't the lowest that was found. A structure with one of the film's atoms moved by over 1.5 Å lies 0.31 eV lower, in rev-vdW-DF2 on the structures' mesh, and such structures weren't sought for themselves. The state at 0.3 Å has one of the film's atoms 1.4 Å off its site, so its energy includes that rearrangement. The state at 2.5 Å has a whole plane of the film shifted sideways by 0.3 Å, so its energy may depend on the slab's size.", "rev-vdW-DF2": 2.47, "RPBE": 2.26, "BEEF-vdW": 2.16, "r²SCAN+rVV10": 2.55}, {"member": "Si at 0.0 and 5.0 Å in NiSi(010)", "note": "At 0.0 Å the guest lies 0.9 Å off the site, beside or over the vacancy, rather than in it. The state at 0.0 Å has one of the film's atoms 1.4 Å off its site, so its energy includes that rearrangement.", "rev-vdW-DF2": 2.76, "RPBE": 2.56, "BEEF-vdW": 2.51, "r²SCAN+rVV10": 2.86}, {"member": "Si at 0.0 and 5.0 Å in TiSi(210)", "rev-vdW-DF2": 1.52, "RPBE": 1.42, "BEEF-vdW": 1.56, "r²SCAN+rVV10": 1.57}, {"member": "Si at 0.0 and 5.1 Å in PtSi(011)", "note": "At 0.0 Å the guest lies 1.8 Å off the site, beside or over the vacancy, rather than in it. At 5.1 Å the guest lies 1.9 Å off the site, beside or over the vacancy, rather than in it. The state at 1.9 Å has a whole plane of the film shifted sideways by 0.3 Å, so its energy may depend on the slab's size. The state at 1.9 Å isn't the lowest that was found. A structure with one of the film's atoms moved by over 1.5 Å lies 0.40 eV lower, in rev-vdW-DF2 on the structures' mesh, and such structures weren't sought for themselves.", "rev-vdW-DF2": 2.73, "RPBE": 2.33, "BEEF-vdW": 2.32, "r²SCAN+rVV10": 2.64}, {"member": "Si at 0.0 and 5.1 Å in Ti₅Si₃(0001)", "note": "The state at 2.6 Å may be a magnet, as its test with spin gave no usable energy. The state at 5.1 Å may be a magnet, as its test with spin gave no usable energy.", "rev-vdW-DF2": 1.67, "RPBE": 1.61, "BEEF-vdW": 1.68, "r²SCAN+rVV10": 1.77}, {"member": "Si at 0.0 and 5.4 Å in C49-TiSi₂(021)", "note": "At 0.0 Å the guest lies 0.9 Å off the site, beside or over the vacancy, rather than in it.", "rev-vdW-DF2": 1.26, "RPBE": 1.1, "BEEF-vdW": 1.16, "r²SCAN+rVV10": 1.17}, {"member": "Si at 0.0 and 5.6 Å in ZrSi₂(021)", "note": "At 5.6 Å the guest lies 1.9 Å off the site, beside or over the vacancy, rather than in it.", "rev-vdW-DF2": 1.79, "RPBE": 1.51, "BEEF-vdW": 1.65, "r²SCAN+rVV10": 1.66}, {"member": "Si at 0.0 and 6.1 Å in CoSi₂(111)", "note": "At 0.0 Å the guest lies 2.2 Å off the site, beside or over the vacancy, rather than in it."}, {"member": "Si at 0.4 and 5.4 Å in ScSi(010)", "note": "The state at 2.1 Å may be a magnet, as its test with spin gave no usable energy. The state at 5.4 Å may be a magnet, as its test with spin gave no usable energy.", "rev-vdW-DF2": 1.37, "RPBE": 1.2, "BEEF-vdW": 1.29, "r²SCAN+rVV10": 1.38}, {"member": "Si at 0.6 and 3.5 Å in δ-Ni₂Si(100)", "note": "The clean slab may be a magnet, as its test with spin gave no usable energy. The state at 3.1 Å has a whole plane of the film shifted sideways by 0.3 Å, so its energy may depend on the slab's size. The state at 3.5 Å isn't the lowest that was found. A structure with one of the film's atoms moved by over 1.5 Å lies 0.29 eV lower, in rev-vdW-DF2 on the structures' mesh, and such structures weren't sought for themselves.", "rev-vdW-DF2": 3.15, "RPBE": 3.05, "BEEF-vdW": 3.1, "r²SCAN+rVV10": 3.42}, {"member": "Ta at 0.0 and 4.6 Å in Ta(110)", "rev-vdW-DF2": -1.17, "RPBE": -1.14, "BEEF-vdW": -1.16, "r²SCAN+rVV10": -1.29}, {"member": "Ta at 0.6 and 3.7 Å in ε-TaN(10-11)", "rev-vdW-DF2": 4.32, "RPBE": 4.03, "BEEF-vdW": 4.05, "r²SCAN+rVV10": 4.47}, {"member": "Ta at 0.8 and 4.2 Å in TaSi₂(10-12)"}, {"member": "Ta at 1.3 and 4.0 Å in Al₃Ta(110)", "rev-vdW-DF2": 0.02, "RPBE": -0.03, "BEEF-vdW": -0.07, "r²SCAN+rVV10": 0.1}, {"member": "Ti at 0.0 and 4.5 Å in Ti(0001)", "note": "The clean slab is 0.02 eV lower with spin in rev-vdW-DF2, with a moment of 5.1 μB. Every method's energy includes that gain, and the structure wasn't relaxed with it. The state at 2.2 Å may be a magnet, as its test with spin gave no usable energy. The state at 2.2 Å has a whole plane of the film shifted sideways by 0.3 Å, so its energy may depend on the slab's size.", "BEEF-vdW": -0.5, "r²SCAN+rVV10": -0.5}, {"member": "Ti at 0.0 and 4.6 Å in C54-TiSi₂(131)"}, {"member": "Ti at 0.2 and 4.2 Å in TiN(100)", "rev-vdW-DF2": 5.31, "RPBE": 5.09, "BEEF-vdW": 5.1, "r²SCAN+rVV10": 5.33}, {"member": "Ti at 0.2 and 5.1 Å in Ti₅Si₃(0001)", "BEEF-vdW": 0.6}, {"member": "Ti at 0.4 and 5.1 Å in TiSi(210)", "rev-vdW-DF2": 1.37, "RPBE": 1.25, "BEEF-vdW": 1.24, "r²SCAN+rVV10": 1.42}, {"member": "Ti at 1.0 and 4.5 Å in C49-TiSi₂(021)", "rev-vdW-DF2": 1.79, "RPBE": 1.62, "BEEF-vdW": 1.65, "r²SCAN+rVV10": 1.87}, {"member": "Ti at 1.0 and 4.7 Å in C54-TiSi₂(111)", "RPBE": 0.6}, {"member": "Ti at 1.3 and 4.0 Å in Al₃Ti(110)"}, {"member": "Ti at 1.3 and 4.2 Å in γ-TiAl(110)", "rev-vdW-DF2": 0.04, "RPBE": -0.02, "BEEF-vdW": -0.04, "r²SCAN+rVV10": 0.01}, {"member": "W at 0.0 and 4.4 Å in W(110)"}, {"member": "W at 0.0 and 4.6 Å in W(100)"}, {"member": "W at 1.2 and 5.1 Å in tetragonal WSi₂(112)", "r²SCAN+rVV10": -0.4}, {"member": "Zr at 1.1 and 4.6 Å in ZrSi₂(021)", "rev-vdW-DF2": 2.69, "RPBE": 2.49, "BEEF-vdW": 2.52, "r²SCAN+rVV10": 2.86}]}, {"quantity": "the energy at the outer site over that at the inner, in eV", "methods_and_checks": ["Plane-wave PAW DFT in VASP 6.6.1, with its usual datasets at 450 eV. rev-vdW-DF2 made the structures, from the proposals of the learned potential PET-MAD. RPBE, BEEF-vdW and r²SCAN+rVV10 are single points on those, with all lengths scaled to each one's own lattice. The face is an ideal one, in a small cell with no other defect, and energies are electronic unless they say otherwise. The outer site is that element's outermost, and the inner one the deepest that was calculated on the same sublattice, each with its depth under the face's outermost atoms. B, C, N, O, P, S, the halogens, Ga, As, In and Sb are counted from their hydrides less H2, H from H2, Mn from its free atom, and the rest from their solids. Our check against measurements, mostly quoted ones, had only lone atoms in pure metals, with no halogen and only two on a lattice site. It added the interstitials' zero-point energies. For the deepest H's energy against the enthalpy of solution in the bulk, in 14 cases (H), rev-vdW-DF2 was off by a mean 0.11 eV (24% of their mean size), and by 21% in the changes between them, which met our mark. The first figure is 42% in RPBE, 52% in BEEF-vdW and 23% in r²SCAN+rVV10. For the face's state against the deepest, beside the enthalpy of segregation, in 15 cases (C, S, Si and H), rev-vdW-DF2 was off by a mean 0.29 eV (23% of their mean size), and by 56% in the changes between them, which missed our mark. The first figure is 25% in RPBE, 25% in BEEF-vdW and 30% in r²SCAN+rVV10. Those on a lattice site were off by 0.70 eV (50%) and 0.75 eV (79%), against measurements that we had marked beforehand as weak."], "members": [{"member": "Al at 0.0 and 4.1 Å in CoAl(110)", "note": "The state at 0.0 Å is 0.04 eV lower with spin in rev-vdW-DF2, with a moment of 3.1 μB. Every method's energy includes that gain, and the structure wasn't relaxed with it. The state at 2.1 Å is 0.14 eV lower with spin in rev-vdW-DF2, with a moment of 5.5 μB. Every method's energy includes that gain, and the structure wasn't relaxed with it. The state at 4.1 Å is 0.11 eV lower with spin in rev-vdW-DF2, with a moment of 6.1 μB. Every method's energy includes that gain, and the structure wasn't relaxed with it."}, {"member": "Al at 0.0 and 4.2 Å in NiAl(110)"}, {"member": "Al at 0.0 and 4.2 Å in RuAl(110)", "note": "The state at 2.1 Å is 0.05 eV lower with spin in rev-vdW-DF2, with a moment of 1.9 μB. Every method's energy includes that gain, and the structure wasn't relaxed with it. The state at 4.2 Å is 0.10 eV lower with spin in rev-vdW-DF2, with a moment of 2.1 μB. Every method's energy includes that gain, and the structure wasn't relaxed with it.", "rev-vdW-DF2": -0.03, "RPBE": -0.09, "BEEF-vdW": -0.1, "r²SCAN+rVV10": -0.04}, {"member": "Al at 0.0 and 4.4 Å in IrAl(110)", "RPBE": -0.88}, {"member": "Al at 0.0 and 4.7 Å in θ-CuAl₂(001)", "note": "At 0.0 Å the guest lies 0.9 Å off the site, beside or over the vacancy, rather than in it. The state at 0.0 Å may be a magnet, as its test with spin gave no usable energy.", "RPBE": 0.09, "BEEF-vdW": 0.09}, {"member": "Al at 0.0 and 4.9 Å in Al₃Sc(111)", "note": "At 0.0 Å the guest lies 2.0 Å off the site, beside or over the vacancy, rather than in it."}, {"member": "Al at 0.0 and 5.3 Å in Al₃Ta(110)"}, {"member": "Al at 0.0 and 5.4 Å in Al₃Ti(110)", "RPBE": 0.3}, {"member": "Al at 0.0 and 5.5 Å in γ-TiAl(110)"}, {"member": "Al at 0.0 and 5.7 Å in NiAl(100)", "note": "The clean slab may be a magnet, as its test with spin gave no usable energy.", "rev-vdW-DF2": -1.19, "RPBE": -1.27, "BEEF-vdW": -1.31, "r²SCAN+rVV10": -1.27}, {"member": "Al at 0.0 and 5.8 Å in RuAl(100)", "note": "The state at 0.0 Å is 0.03 eV lower with spin in rev-vdW-DF2, with a moment of 1.8 μB. Every method's energy includes that gain, and the structure wasn't relaxed with it. The state at 2.8 Å is 0.10 eV lower with spin in rev-vdW-DF2, with a moment of 2.1 μB. Every method's energy includes that gain, and the structure wasn't relaxed with it. The state at 5.8 Å is 0.11 eV lower with spin in rev-vdW-DF2, with a moment of 2.0 μB. Every method's energy includes that gain, and the structure wasn't relaxed with it.", "rev-vdW-DF2": 0.5}, {"member": "Co at 0.0 and 3.8 Å in CoSi₂(110)", "note": "The state at 1.9 Å isn't the lowest that was found. A structure with the guest over 2.4 Å from the site lies 0.19 eV lower, in rev-vdW-DF2 on the structures' mesh, and such structures weren't sought for themselves.", "rev-vdW-DF2": -0.83, "RPBE": -0.83, "BEEF-vdW": -0.89}, {"member": "Co at 0.0 and 4.0 Å in Co(0001)", "r²SCAN+rVV10": -0.06}, {"member": "Co at 0.1 and 4.3 Å in CoSi(100)", "note": "The clean slab may be a magnet, as its test with spin gave no usable energy.", "rev-vdW-DF2": -0.3}, {"member": "Co at 0.2 and 4.1 Å in CoAl(110)", "note": "The state at 0.2 Å may be a magnet, as its test with spin gave no usable energy.", "rev-vdW-DF2": 0.01, "RPBE": 0.0, "BEEF-vdW": -0.01, "r²SCAN+rVV10": -0.03}, {"member": "Co at 0.7 and 3.8 Å in CoSi₂(111)", "note": "The state at 3.8 Å has a whole plane of the film shifted sideways by 0.3 Å, so its energy may depend on the slab's size.", "RPBE": -0.3}, {"member": "Cu at 0.0 and 3.7 Å in Cu(110)", "rev-vdW-DF2": 1.1, "RPBE": 1.02, "BEEF-vdW": 1.06}, {"member": "Cu at 0.0 and 4.1 Å in Cu(111)", "BEEF-vdW": 0.46}, {"member": "Cu at 0.0 and 5.4 Å in Cu(100)", "rev-vdW-DF2": 0.83, "RPBE": 0.79}, {"member": "Cu at 1.0 and 3.5 Å in θ-CuAl₂(001)"}, {"member": "Ir at 0.0 and 3.8 Å in Ir(100)"}, {"member": "Ir at 0.0 and 4.4 Å in Ir(111)"}, {"member": "Ir at 0.0 and 4.6 Å in Ir(211)", "rev-vdW-DF2": 0.29, "RPBE": 0.3, "BEEF-vdW": 0.29}, {"member": "Ir at 0.3 and 4.4 Å in IrAl(110)"}, {"member": "Ir at 0.6 and 3.5 Å in IrSi(011)", "rev-vdW-DF2": 0.2, "RPBE": 0.2, "BEEF-vdW": 0.21}, {"member": "Mo at 0.0 and 4.0 Å in Mo(321)", "BEEF-vdW": -0.8}, {"member": "Mo at 0.0 and 4.4 Å in Mo(110)", "rev-vdW-DF2": -0.6, "RPBE": -0.63, "r²SCAN+rVV10": -0.63}, {"member": "Mo at 0.0 and 4.6 Å in Mo(100)", "rev-vdW-DF2": -0.83, "BEEF-vdW": -0.87}, {"member": "Mo at 0.0 and 5.2 Å in Mo(111)", "RPBE": -0.79, "r²SCAN+rVV10": -0.79}, {"member": "Mo at 0.1 and 4.6 Å in tetragonal MoSi₂(110)", "rev-vdW-DF2": -1.45, "RPBE": -1.43, "BEEF-vdW": -1.45, "r²SCAN+rVV10": -1.58}, {"member": "Mo at 0.6 and 4.1 Å in Mo₃Si(110)", "r²SCAN+rVV10": -0.3}, {"member": "Mo at 1.1 and 5.0 Å in tetragonal MoSi₂(112)"}, {"member": "Mo at 1.2 and 4.6 Å in hexagonal MoSi₂(10-11)"}, {"member": "N at 0.0 and 4.3 Å in TiN(100)", "note": "At 0.0 Å the guest lies 1.0 Å off the site, beside or over the vacancy, rather than in it.", "rev-vdW-DF2": -4.13, "RPBE": -4.03, "BEEF-vdW": -4.15, "r²SCAN+rVV10": -4.22}, {"member": "N at 0.0 and 4.8 Å in ε-TaN(10-11)", "note": "At 4.8 Å the guest lies 0.8 Å off the site, beside or over the vacancy, rather than in it. The state at 2.4 Å isn't the lowest that was found. A structure with one of the film's atoms moved by over 1.5 Å lies 2.20 eV lower, in rev-vdW-DF2 on the structures' mesh, and such structures weren't sought for themselves.", "rev-vdW-DF2": -4.58, "RPBE": -4.39, "BEEF-vdW": -4.57, "r²SCAN+rVV10": -4.78}, {"member": "Nb at 0.0 and 4.6 Å in Nb(110)", "r²SCAN+rVV10": 0.46}, {"member": "Nb at 0.7 and 4.1 Å in NbSi₂(10-12)", "RPBE": -0.87}, {"member": "Ni at 0.0 and 4.0 Å in Ni(111)", "rev-vdW-DF2": 0.03, "RPBE": 0.04, "BEEF-vdW": 0.04, "r²SCAN+rVV10": 0.05}, {"member": "Ni at 0.0 and 4.4 Å in δ-Ni₂Si(100)", "note": "The clean slab may be a magnet, as its test with spin gave no usable energy.", "RPBE": 0.5, "r²SCAN+rVV10": 0.46}, {"member": "Ni at 0.0 and 5.2 Å in Ni(100)", "BEEF-vdW": 0.2, "r²SCAN+rVV10": 0.03}, {"member": "Ni at 0.1 and 5.0 Å in NiSi(010)", "r²SCAN+rVV10": 0.2}, {"member": "Ni at 0.2 and 4.2 Å in NiAl(110)", "rev-vdW-DF2": 0.2}, {"member": "Ni at 0.3 and 4.0 Å in NiSi(111)", "rev-vdW-DF2": -0.07, "RPBE": -0.1, "BEEF-vdW": -0.1}, {"member": "Ni at 0.7 and 3.8 Å in NiSi₂(111)", "rev-vdW-DF2": 0.21, "RPBE": 0.2, "r²SCAN+rVV10": 0.2}, {"member": "Ni at 1.4 and 4.3 Å in NiAl(100)", "note": "The clean slab may be a magnet, as its test with spin gave no usable energy.", "r²SCAN+rVV10": -0.29}, {"member": "Pd at 0.0 and 3.9 Å in Pd(100)", "note": "The state at 0.0 Å is 0.04 eV lower with spin in rev-vdW-DF2, with a moment of 3.3 μB. Every method's energy includes that gain, and the structure wasn't relaxed with it.", "RPBE": 0.6, "BEEF-vdW": 0.6}, {"member": "Pd at 0.0 and 4.5 Å in Pd(111)", "note": "The state at 0.0 Å is 0.09 eV lower with spin in rev-vdW-DF2, with a moment of 6.4 μB. Every method's energy includes that gain, and the structure wasn't relaxed with it. The state at 2.3 Å is 0.03 eV lower with spin in rev-vdW-DF2, with a moment of 6.1 μB. Every method's energy includes that gain, and the structure wasn't relaxed with it.", "rev-vdW-DF2": 0.46}, {"member": "Pt at 0.0 and 4.6 Å in Pt(111)"}, {"member": "Pt at 1.0 and 4.0 Å in PtSi(011)", "r²SCAN+rVV10": 0.46}, {"member": "Rh at 0.0 and 3.7 Å in Rh(100)", "BEEF-vdW": 0.4}, {"member": "Rh at 0.0 and 4.3 Å in Rh(111)", "BEEF-vdW": 0.29}, {"member": "Rh at 0.0 and 4.5 Å in Rh(211)"}, {"member": "Rh at 0.0 and 5.2 Å in Rh(110)"}, {"member": "Rh at 0.5 and 3.3 Å in MnP-type RhSi(011)", "r²SCAN+rVV10": 0.29}, {"member": "Sc at 0.0 and 4.8 Å in ScSi(010)", "note": "The state at 4.8 Å may be a magnet, as its test with spin gave no usable energy.", "RPBE": -0.5, "r²SCAN+rVV10": -0.5}, {"member": "Sc at 0.2 and 4.9 Å in Al₃Sc(111)", "rev-vdW-DF2": -1.12, "BEEF-vdW": -1.11, "r²SCAN+rVV10": -1.25}, {"member": "Si at 0.0 and 3.2 Å in Mo₃Si(110)", "RPBE": 0.5}, {"member": "Si at 0.0 and 3.8 Å in CoSi₂(110)", "note": "The state at 0.0 Å isn't the lowest that was found. A structure with one of the film's atoms moved by over 1.5 Å lies 0.89 eV lower, in rev-vdW-DF2 on the structures' mesh, and such structures weren't sought for themselves.", "rev-vdW-DF2": 0.5}, {"member": "Si at 0.0 and 4.1 Å in NbSi₂(10-12)", "note": "At 0.0 Å the guest lies 1.2 Å off the site, beside or over the vacancy, rather than in it.", "rev-vdW-DF2": 0.04, "RPBE": -0.1, "r²SCAN+rVV10": 0.04}, {"member": "Si at 0.0 and 4.2 Å in CsCl-type RuSi(110)"}, {"member": "Si at 0.0 and 4.2 Å in MnP-type RhSi(011)", "rev-vdW-DF2": -0.6}, {"member": "Si at 0.0 and 4.2 Å in TaSi₂(10-12)", "note": "At 0.0 Å the guest lies 1.1 Å off the site, beside or over the vacancy, rather than in it.", "RPBE": 0.1, "BEEF-vdW": 0.06}, {"member": "Si at 0.0 and 4.4 Å in C54-TiSi₂(111)", "note": "The state at 0.6 Å isn't the lowest that was found. A structure with one of the film's atoms moved by over 1.5 Å lies 0.78 eV lower, in rev-vdW-DF2 on the structures' mesh, and such structures weren't sought for themselves.", "rev-vdW-DF2": -0.04, "RPBE": -0.08, "r²SCAN+rVV10": 0.02}, {"member": "Si at 0.0 and 4.4 Å in CoSi(100)", "note": "The clean slab may be a magnet, as its test with spin gave no usable energy."}, {"member": "Si at 0.0 and 4.4 Å in tetragonal MoSi₂(112)", "note": "At 0.0 Å the guest lies 1.2 Å off the site, beside or over the vacancy, rather than in it. At 4.4 Å the guest lies 1.1 Å off the site, beside or over the vacancy, rather than in it. The state at 0.5 Å isn't the lowest that was found. A structure with one of the film's atoms moved by over 1.5 Å lies 0.55 eV lower, in rev-vdW-DF2 on the structures' mesh, and such structures weren't sought for themselves.", "rev-vdW-DF2": -1.07, "RPBE": -1.16, "BEEF-vdW": -1.25, "r²SCAN+rVV10": -1.27}, {"member": "Si at 0.0 and 4.4 Å in tetragonal WSi₂(112)", "note": "At 0.0 Å the guest lies 1.0 Å off the site, beside or over the vacancy, rather than in it. At 4.4 Å the guest lies 1.1 Å off the site, beside or over the vacancy, rather than in it.", "rev-vdW-DF2": -1.11, "RPBE": -1.21, "BEEF-vdW": -1.29, "r²SCAN+rVV10": -1.35}, {"member": "Si at 0.0 and 4.5 Å in IrSi(011)", "note": "The state at 1.5 Å has a whole plane of the film shifted sideways by 0.3 Å, so its energy may depend on the slab's size. The state at 2.7 Å has a whole plane of the film shifted sideways by 0.3 Å, so its energy may depend on the slab's size. The state at 4.5 Å has a whole plane of the film shifted sideways by 0.4 Å, so its energy may depend on the slab's size.", "r²SCAN+rVV10": -0.29}, {"member": "Si at 0.0 and 4.5 Å in hexagonal MoSi₂(10-11)", "note": "The state at 0.0 Å isn't the lowest that was found. A structure with one of the film's atoms moved by over 1.5 Å lies 0.15 eV lower, in rev-vdW-DF2 on the structures' mesh, and such structures weren't sought for themselves.", "r²SCAN+rVV10": -0.5}, {"member": "Si at 0.0 and 4.5 Å in tetragonal MoSi₂(110)", "rev-vdW-DF2": -2.92, "RPBE": -2.96, "BEEF-vdW": -3.03, "r²SCAN+rVV10": -3.19}, {"member": "Si at 0.0 and 4.6 Å in C54-TiSi₂(131)", "note": "The state at 0.5 Å has one of the film's atoms 1.5 Å off its site, so its energy includes that rearrangement."}, {"member": "Si at 0.0 and 4.6 Å in NiSi₂(111)", "note": "At 0.0 Å the guest lies 2.3 Å off the site, beside or over the vacancy, rather than in it. At 4.6 Å the guest lies 2.3 Å off the site, beside or over the vacancy, rather than in it.", "rev-vdW-DF2": -0.02, "BEEF-vdW": -0.08, "r²SCAN+rVV10": -0.06}, {"member": "Si at 0.0 and 4.9 Å in NiSi(111)", "note": "At 0.0 Å the guest lies 0.8 Å off the site, beside or over the vacancy, rather than in it. The state at 0.0 Å has a whole plane of the film shifted sideways by 0.4 Å, so its energy may depend on the slab's size. The state at 0.0 Å isn't the lowest that was found. A structure with one of the film's atoms moved by over 1.5 Å lies 0.31 eV lower, in rev-vdW-DF2 on the structures' mesh, and such structures weren't sought for themselves. The state at 0.3 Å has one of the film's atoms 1.4 Å off its site, so its energy includes that rearrangement. The state at 2.5 Å has a whole plane of the film shifted sideways by 0.3 Å, so its energy may depend on the slab's size.", "BEEF-vdW": -0.8}, {"member": "Si at 0.0 and 5.0 Å in NiSi(010)", "note": "At 0.0 Å the guest lies 0.9 Å off the site, beside or over the vacancy, rather than in it. The state at 0.0 Å has one of the film's atoms 1.4 Å off its site, so its energy includes that rearrangement.", "RPBE": -1.02, "BEEF-vdW": -1.06}, {"member": "Si at 0.0 and 5.0 Å in TiSi(210)", "BEEF-vdW": -0.02, "r²SCAN+rVV10": 0.29}, {"member": "Si at 0.0 and 5.1 Å in PtSi(011)", "note": "At 0.0 Å the guest lies 1.8 Å off the site, beside or over the vacancy, rather than in it. At 5.1 Å the guest lies 1.9 Å off the site, beside or over the vacancy, rather than in it. The state at 1.9 Å has a whole plane of the film shifted sideways by 0.3 Å, so its energy may depend on the slab's size. The state at 1.9 Å isn't the lowest that was found. A structure with one of the film's atoms moved by over 1.5 Å lies 0.40 eV lower, in rev-vdW-DF2 on the structures' mesh, and such structures weren't sought for themselves."}, {"member": "Si at 0.0 and 5.1 Å in Ti₅Si₃(0001)", "note": "The state at 2.6 Å may be a magnet, as its test with spin gave no usable energy. The state at 5.1 Å may be a magnet, as its test with spin gave no usable energy.", "BEEF-vdW": -0.6}, {"member": "Si at 0.0 and 5.4 Å in C49-TiSi₂(021)", "note": "At 0.0 Å the guest lies 0.9 Å off the site, beside or over the vacancy, rather than in it.", "rev-vdW-DF2": 0.0, "r²SCAN+rVV10": 0.04}, {"member": "Si at 0.0 and 5.6 Å in ZrSi₂(021)", "note": "At 5.6 Å the guest lies 1.9 Å off the site, beside or over the vacancy, rather than in it.", "RPBE": -0.09, "r²SCAN+rVV10": 0.06}, {"member": "Si at 0.0 and 6.1 Å in CoSi₂(111)", "note": "At 0.0 Å the guest lies 2.2 Å off the site, beside or over the vacancy, rather than in it.", "rev-vdW-DF2": 0.0, "RPBE": -0.29, "r²SCAN+rVV10": -0.09}, {"member": "Si at 0.4 and 5.4 Å in ScSi(010)", "note": "The state at 2.1 Å may be a magnet, as its test with spin gave no usable energy. The state at 5.4 Å may be a magnet, as its test with spin gave no usable energy.", "rev-vdW-DF2": -0.21, "BEEF-vdW": -0.2}, {"member": "Si at 0.6 and 3.5 Å in δ-Ni₂Si(100)", "note": "The clean slab may be a magnet, as its test with spin gave no usable energy. The state at 3.1 Å has a whole plane of the film shifted sideways by 0.3 Å, so its energy may depend on the slab's size. The state at 3.5 Å isn't the lowest that was found. A structure with one of the film's atoms moved by over 1.5 Å lies 0.29 eV lower, in rev-vdW-DF2 on the structures' mesh, and such structures weren't sought for themselves."}, {"member": "Ta at 0.0 and 4.6 Å in Ta(110)", "BEEF-vdW": 0.1}, {"member": "Ta at 0.6 and 3.7 Å in ε-TaN(10-11)", "rev-vdW-DF2": -2.23, "RPBE": -2.12, "BEEF-vdW": -2.17, "r²SCAN+rVV10": -2.31}, {"member": "Ta at 0.8 and 4.2 Å in TaSi₂(10-12)", "rev-vdW-DF2": -0.95, "r²SCAN+rVV10": -1.0}, {"member": "Ta at 1.3 and 4.0 Å in Al₃Ta(110)", "rev-vdW-DF2": 0.07, "BEEF-vdW": 0.08, "r²SCAN+rVV10": 0.05}, {"member": "Ti at 0.0 and 4.5 Å in Ti(0001)", "note": "The clean slab is 0.02 eV lower with spin in rev-vdW-DF2, with a moment of 5.1 μB. Every method's energy includes that gain, and the structure wasn't relaxed with it. The state at 2.2 Å may be a magnet, as its test with spin gave no usable energy. The state at 2.2 Å has a whole plane of the film shifted sideways by 0.3 Å, so its energy may depend on the slab's size.", "rev-vdW-DF2": -0.29, "BEEF-vdW": -0.46}, {"member": "Ti at 0.0 and 4.6 Å in C54-TiSi₂(131)"}, {"member": "Ti at 0.2 and 4.2 Å in TiN(100)"}, {"member": "Ti at 0.2 and 5.1 Å in Ti₅Si₃(0001)"}, {"member": "Ti at 0.4 and 5.1 Å in TiSi(210)", "rev-vdW-DF2": -1.03, "RPBE": -1.01, "BEEF-vdW": -1.01, "r²SCAN+rVV10": -1.07}, {"member": "Ti at 1.0 and 4.5 Å in C49-TiSi₂(021)", "rev-vdW-DF2": -1.28, "RPBE": -1.28, "BEEF-vdW": -1.29, "r²SCAN+rVV10": -1.42}, {"member": "Ti at 1.0 and 4.7 Å in C54-TiSi₂(111)", "r²SCAN+rVV10": -0.83}, {"member": "Ti at 1.3 and 4.0 Å in Al₃Ti(110)", "rev-vdW-DF2": -0.01, "RPBE": 0.01, "BEEF-vdW": -0.01, "r²SCAN+rVV10": -0.02}, {"member": "Ti at 1.3 and 4.2 Å in γ-TiAl(110)", "BEEF-vdW": -0.46}, {"member": "W at 0.0 and 4.4 Å in W(110)", "rev-vdW-DF2": -0.9}, {"member": "W at 0.0 and 4.6 Å in W(100)", "rev-vdW-DF2": -1.18, "RPBE": -1.21, "BEEF-vdW": -1.27, "r²SCAN+rVV10": -1.16}, {"member": "W at 1.2 and 5.1 Å in tetragonal WSi₂(112)", "BEEF-vdW": -0.4}, {"member": "Zr at 1.1 and 4.6 Å in ZrSi₂(021)", "rev-vdW-DF2": -1.4, "RPBE": -1.37, "BEEF-vdW": -1.4, "r²SCAN+rVV10": -1.54}]}]}